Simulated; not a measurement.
{"formula": "Ca2AcBiO6", "space_group": "R3", "property": "band gap", "method": {"name": "HSE06, without phonons or spin–orbit coupling, but for the values that name the coupling", "program": "dft", "known_error": "In our tests on 150 semiconductors to which it gave 1 to 4 eV, HSE06 missed the measured gap by 0.3 eV on average, and was up to about 1 eV too narrow in ionic ones."}, "notes": ["HSE06's band edges were sought on its k-mesh, at points where the ground state's bands lie at or near their edges, and where its own levels pointed to a narrower gap. So a place that symmetry doesn't fix is usually taken from those bands, and is only rough.", "The change that spin–orbit coupling makes to the gap is from HSE06 made self-consistent with it.", "In our tests on 16 gaps under 4 eV, HSE06 with the coupling was 0.2 eV narrower than measured on average, and it can be 1 eV narrower in an ionic crystal.", "Coordinates of k are in the reciprocal axes of the conventional cell."], "values": {"band_gap_eV": 3.3, "gap_type": "indirect", "valence_top_at": "near k = (0.37, 0.11, 0.33)", "conduction_bottom_at": "Γ", "least_direct_gap_eV": 3.79, "least_direct_gap_at": "Γ", "band_gap_with_spin_orbit_eV": 3.2, "least_direct_gap_with_spin_orbit_eV": 3.71}, "structure": {"cell": {"a": 5.919, "c": 15.51}, "sites": [["Ca", "3a", 0, 0, 0], ["Ca", "3a", 0, 0, 0.4924], ["Bi", "3a", 0, 0, 0.7031], ["Ac", "3a", 0, 0, 0.2196], ["O", "9b", 0.0137, 0.7346, 0.6115], ["O", "9b", 0.0348, 0.3308, 0.7686]], "relaxed_in": "r²SCAN", "starting_structure": "a calculated one from the Alexandria database"}, "ground_state": {"method": "r²SCAN", "program": "dft", "energy_above_hull_meV_per_atom": 46, "band_gap_eV": 2.34, "band_gap_with_spin_orbit_eV": 2.27, "magnetic_order": "none"}, "run_times": {"this_property": ["HSE06 single point with band energies, 2 runs (10 atoms): 17 s (3×3×3 k-mesh, bands at 1 k-point) and 20 s (4×4×4 k-mesh, bands at 3 k-points) on 16 vCPUs.", "HSE06+SOC single point with band energies (10 atoms, 3×3×3 k-mesh, bands at 1 k-point): 2.3 min on 32 vCPUs (Intel Xeon).", "Together these used 82 vCPU-minutes."]}}